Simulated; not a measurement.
{"formula": "ZnC2O4N4H6", "space_group": "Pc", "property": "Seebeck coefficient against doping and temperature", "of": {"carriers": "electrons"}, "method": {"name": "Boltzmann equation at a constant relaxation time, on HSE06's bands with spin–orbit coupling, as our own script fitted them to its levels and r²SCAN's", "program": "The DFT code and BoltzTraP2 26.3.1", "known_error": "In our only tests with gaps over 1 eV in r²SCAN, on three oxides and TiCoSb, whose gaps reach 2.2 eV, it fell short of all 14 measured coefficients, typically by a third. Our checks add no k-points between the lines that a note describes, so a value can occasionally be off by several times what they show, above all where many bands cross near an edge, as in a supercell."}, "notes": ["Each mass is that of one parabolic band with as many electrons and the same conductivity or Seebeck coefficient.", "The values without an axis are for grains of all orientations side by side. In so low a symmetry the axes are the conductivity's principal ones, which are found anew at each doping and temperature.", "While one sign of carrier conducts, the coefficient depends on how the relaxation time changes with energy, and not on its length. The second set of values has scattering in proportion to the density of states, which in doped crystals missed measurements by more, nearly always falling short, and sometimes had the wrong sign.", "The highest power factor is sought among the dopings of 10¹⁷ to 10²¹ per cm³ that give the coefficient the carriers' own sign, and leave the Fermi level within 0.5 eV of the gap.", "Doping only moves the Fermi level in the static crystal's bands, which is crude at 10²¹ per cm³. Phonon drag and polarons are left out, and whether the crystal can be so doped or so heated isn't calculated.", "The remaining notes are on the crystal's structure and ground state.", "The gap in r²SCAN+rVV10 is typically 20 to 30% too narrow, by our tests."], "values": {"net_doping_per_cm3": [1e+18, 1e+19, 1e+20, 1e+21], "seebeck_coefficient_microvolt_per_K": {"300 K": [-593, -395, -202, -50], "600 K": [-672, -474, -278, -100], "900 K": [-723, -525, -328, -142]}, "seebeck_coefficient_with_scattering_by_density_of_states_microvolt_per_K": {"300 K": [-563, -365, -172, -11], "600 K": [-630, -432, -235, -44], "900 K": [-674, -475, -277, -83]}, "seebeck_coefficient_by_axis_microvolt_per_K": {"best conducting": {"300 K": [-595, -397, -204, -61], "600 K": [-682, -484, -288, -114], "900 K": [-734, -535, -338, -152]}, "second": {"300 K": [-588, -390, -196, -33], "600 K": [-656, -458, -261, -72], "900 K": [-702, -503, -306, -117]}, "third": {"300 K": [-601, -403, -211, -54], "600 K": [-683, -485, -288, -108], "900 K": [-739, -541, -344, -161]}}, "conductivity_over_relaxation_time_1e18_per_ohm_m_s": {"300 K": [0.019, 0.19, 1.8, 15], "600 K": [0.015, 0.15, 1.5, 11], "900 K": [0.011, 0.11, 1.1, 8.5]}, "conductivity_over_relaxation_time_by_axis_1e18_per_ohm_m_s": {"best conducting": {"300 K": [0.027, 0.27, 2.7, 24], "600 K": [0.023, 0.23, 2.3, 19], "900 K": [0.018, 0.18, 1.7, 14]}, "second": {"300 K": [0.023, 0.23, 2.2, 16], "600 K": [0.018, 0.18, 1.7, 11], "900 K": [0.012, 0.12, 1.1, 8.1]}, "third": {"300 K": [0.0053, 0.053, 0.53, 5.0], "600 K": [0.0047, 0.047, 0.46, 3.8], "900 K": [0.0036, 0.036, 0.36, 2.9]}}, "fermi_level_above_the_conduction_band_bottom_eV": {"300 K": [-0.12, -0.06, 0.01, 0.15], "600 K": [-0.29, -0.17, -0.05, 0.12], "900 K": [-0.5, -0.32, -0.14, 0.07]}, "conductivity_mass_in_electron_masses": {"300 K": [1.5, 1.5, 1.6, 1.9], "600 K": [1.8, 1.9, 1.9, 2.5], "900 K": [2.5, 2.6, 2.6, 3.3]}, "seebeck_mass_in_electron_masses": {"300 K": [2.2, 2.2, 2.1, 1.7], "600 K": [2.0, 2.0, 2.0, 1.8], "900 K": [2.0, 2.0, 2.0, 1.9]}, "highest_power_factor_over_relaxation_time_1e10_W_per_m_K2_s": {"300 K": 7.8, "600 K": 15, "900 K": 18}, "doping_at_that_power_factor_per_cm3": {"300 K": 2e+20, "600 K": 4e+20, "900 K": 6e+20}, "seebeck_coefficient_at_that_power_factor_microvolt_per_K": {"300 K": -152, "600 K": -175, "900 K": -185}, "gap_of_these_bands_eV": 6.91}, "structure": {"cell": {"a": 6.518, "b": 5.007, "c": 8.949, "beta": 108.02}, "sites": [["Zn", "2a", -0.0094, 0.2176, 0.005], ["C", "2a", 0.1756, 0.1063, 0.325], ["C", "2a", 0.6937, 0.39, 0.7241], ["O", "2a", 0.0279, 0.0092, 0.2106], ["O", "2a", 0.236, 0.0008, 0.4616], ["O", "2a", 0.603, 0.4956, 0.0956], ["O", "2a", 0.8584, 0.4817, 0.8302], ["N", "2a", 0.1935, 0.4741, 0.1624], ["N", "2a", 0.2816, 0.3298, 0.3028], ["N", "2a", 0.6017, 0.1583, 0.7565], ["N", "2a", 0.713, 0.01, 0.8905], ["H", "2a", 0.1211, 0.3549, 0.6843], ["H", "2a", 0.3175, 0.4777, 0.6198], ["H", "2a", 0.3854, 0.4229, 0.398], ["H", "2a", 0.4932, 0.0611, 0.6664], ["H", "2a", 0.6165, 0.0125, 0.4599], ["H", "2a", 0.7542, 0.1749, 0.3588]], "relaxed_in": "r²SCAN+rVV10", "starting_structure": "a measured one from the Crystallography Open Database"}, "ground_state": {"method": "r²SCAN+rVV10", "program": "dft", "energy_above_hull_meV_per_atom": 122, "magnetic_order": "none"}, "notes_on_the_results": {"notes": ["The bands are r²SCAN's, corrected by a fit to HSE06's own levels at 48 k-points. Near the edges the fit misses a point that is left out of it by about 8 meV, on average.", "The bands have a gap of 6.91 eV, against a gap of 5.60 eV in r²SCAN with spin–orbit coupling.", "Within 0.3 eV of their bottom, the conduction bands have minima at Γ (one valley).", "The sums count the calculated bands' states within 1.2 eV of the band edges, with BoltzTraP2's limit on the Fermi function's argument (fd._FD_XMAX) set to 60. For the second set, our script finds the mean squared velocity at each energy in bins of 0.005 meV, on up to eight randomly shifted k-meshes.", "BoltzTraP2 interpolated the bands from 703 k-points that symmetry leaves distinct, and misses further points near the edges by about 1 meV. The crystal's lattice planes lie up to 8.5 Å apart, so each k-point near a band edge was put on a line of 12 across the zone, at right angles to those planes. As a check, the sums were repeated with lines of half as many, and with a Fourier series that is smoother from one line to the next, each time with other random shifts. That changes the given tables of Seebeck coefficients and conductivities by 4% or less, with a coefficient's size taken as at least 86 μV/K and at most 500.", "The remaining notes are on the crystal's structure and ground state.", "Its volume ends 6% smaller than in the measured structure from which it began. The calculation leaves out thermal and zero-point expansion."]}, "run_times": {"this_property": ["r²SCAN single point (34 atoms, 36 k-points): 21 s on 4 vCPUs (AMD EPYC).", "r²SCAN single point (34 atoms, 150 k-points): 13 s on 16 vCPUs (AMD EPYC).", "r²SCAN single point with band energies, 3 runs (34 atoms, 36 k-points): from 8 s (bands at 22 k-points) to 19 s (bands at 98 k-points) on 16 vCPUs (AMD EPYC), summing to 40 s.", "r²SCAN+SOC single point with band energies, 6 runs (34 atoms, 36 k-points): from 19 s (bands at 5 k-points) to 1.8 min (bands at 99 k-points) on 16 vCPUs, summing to 5.1 min.", "Gaussian-process model of a hybrid's correction to the bands, 4 runs: 1 to 3 s each on 4 vCPUs (AMD EPYC), summing to 8 s.", "HSE06+SOC single point with band energies, 3 runs (34 atoms, 12 k-points, light settings): from 2.0 min to 4.5 min (both of those: bands at 12 k-points) on 16 vCPUs, summing to 9.8 min.", "r²SCAN+SOC single point with band energies, 5 runs (34 atoms, 36 k-points): from 2.9 min to 4.1 min (both of those: bands at 102 k-points) on 16 vCPUs (Intel Xeon), summing to 17 min.", "BoltzTraP2, band interpolation and Boltzmann transport, 3 runs (34 atoms, 30 bands): from 40 s to 44 s (both of those: 703 irreducible k-points) on 4 vCPUs (AMD EPYC), summing to 2.1 min.", "BoltzTraP2, band interpolation and search for valleys (34 atoms, 30 bands, 202 irreducible k-points): 5 s on 4 vCPUs (AMD EPYC).", "Together these used 8.9 vCPU-hours."]}}